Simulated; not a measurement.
{"material": "amorphous SiO₂/largely crystalline HfO₂ with an oxide layer of Ge, at 3.6×10¹⁴ cations/cm²", "family": "thinner and thicker dipole layers between amorphous silica and largely crystalline hafnia", "design": {"dopant": "Ge", "codopant": null, "share": 50, "cations": 4}, "added_cations_1e14_per_cm2": {"Ge": 3.63}, "method": "Learned potentials made this structure. NEP89 quenched the two films, and PET-MAD relaxed them, and then, with every mass set to 25 u, melted the middle of the stack at 5000 K, held it at 3200 K for 4.5 ps, cooled it to 1400 K in 9 ps and then to 100 K, and relaxed it. r²SCAN at 500 eV (PAW, Γ point, dipole correction) then relaxed it for up to 12 steps, towards 0.12 eV/Å. Atoms tagged 0 stayed where the potentials put them, and those tagged 2 moved as one body. The undoped stacks' and crystalline oxides' values were calculated beforehand in the DFT code, with the same PAW files. A threshold shift is the vacuum step of a blank, which is the same stack with a layer of HfO₂, less this stack's. The blank's layer has as many cations as this one. What HSE06 adds to the blank is taken from a blank with eight. No cell was tested for whether bonds still join the silica to the hafnia.", "check_against_measurements": "At this dose the method failed its check. With La, Al and Y, mean shifts from the blank were 0.165 V off, where predicting no shift gives 0.166, though the three came out in the measured order. From the stack with no layer, which wasn't the check's zero, they were 0.05 V off. The measured values were interpolated or scaled from other doses, and the other elements and quantities are unchecked at this one. No measured shift was compared for Ge.", "limits": "There is no silicon channel, gate metal or fixed charge, and the layer was put at the interface by hand. The potentials have no explicit long-range electrostatics. PET-MAD's energies favour large dipoles more than r²SCAN's do, so it probably exaggerates differences between layers. The slab's free faces can set its gap. The melt's height is fixed by an assumed volume for each oxide, which the added thickness mostly repeats.", "note": "This is one small glass. Its step scatters from glass to glass by 0.6 to 1.2 V, depending on the layer, so only the mean of many is a prediction. A state's shares are as the DFT code divides it among the atoms, and another division would give other shares.", "zero_of_the_shifts": "The blank only adds HfO₂ to HfO₂, which should shift nothing, yet its vacuum step lies 0.21 ± 0.05 V from that of the stack with no layer, for an unknown cause. So the zero of these shifts is unsure by about that much, and those from the blank were mostly more negative than the measured ones.", "threshold_shift_of_all_cells_V": {"mean": 0.013, "standard_error": 0.075, "cells": 125, "mean_from_the_stack_with_no_layer": 0.232}, "r2SCAN": {"vacuum_step_hafnia_less_silica_eV": -2.337, "slab_gap_eV": 3.971, "highest_filled_state_shares": {"O": 0.96, "Si": 0.02, "Hf": 0.02, "Ge": 0.0}, "lowest_empty_state_shares": {"O": 0.38, "Si": 0.0, "Hf": 0.6, "Ge": 0.01}, "threshold_shift_V": 0.091, "largest_force_left_eV_per_angstrom": 0.073, "dopants": {"Ge": {"effective_coordination_number": 4.57, "oxygen_bond_angstrom": 1.807, "share_of_its_oxygens_on_Si": 0.32, "share_of_its_oxygens_on_Hf": 0.68}}, "Si_O_Si_bridges": 43, "oxygens_on_one_Si": 10, "O_O_bonds": 0}, "structure_from_the_learned_potentials": {"cell_angstrom": [10.5, 10.5, 28.0], "elements": "O O O O Si Si O Si Si Si Si O O Si O O O O Si O O O Si O O O Si Si O Si Si Si Si O O O O Si O O O Si O Si O O O O Si O O O O O O Si Si O Si O O O O O Si O O O O Si O O Hf O O O O O O O O O O O O O O Hf O Hf O Hf O O Hf O O O O O Hf Hf O Hf O O O O O Hf O Hf Hf Hf O Hf O Hf O Hf O O O O O O Hf Hf Hf O Hf O O O Hf Hf Hf O O O O Hf Hf O Ge Ge O O Ge O Ge O O O O O", "tags": "111001101011111101001001001001000101011101111011100000110100111010100101112111121122211222112212121121212222222112221212121211122212112121121112111111111111", "positions_angstrom": [[1.369, 3.144, 10.576], [0.957, 5.699, 10.934], [2.386, 6.19, 13.006], [1.158, 9.436, 7.353], [10.282, 9.322, 8.159], [7.6, 7.62, 11.588], [3.634, 2.349, 11.674], [3.871, 9.848, 6.667], [1.588, 1.034, 14.225], [7.702, 5.45, 6.619], [3.668, 0.297, 9.549], [4.238, 6.992, 11.296], [4.942, 5.875, 13.658], [0.916, 6.374, 12.377], [4.107, 3.34, 14.555], [7.871, 4.014, 12.932], [6.388, 6.367, 6.42], [0.736, 7.966, 12.074], [8.786, 3.986, 9.012], [4.925, 8.612, 6.497], [10.273, 4.552, 9.02], [4.45, 1.598, 8.989], [5.206, 7.167, 7.18], [9.624, 9.968, 11.943], [5.641, 7.363, 8.745], [8.546, 9.056, 5.579], [3.629, 9.25, 15.041], [4.771, 2.083, 7.476], [7.656, 3.997, 5.884], [1.132, 4.562, 9.841], [1.164, 9.407, 5.741], [3.706, 4.853, 8.076], [9.131, 0.048, 5.982], [4.736, 5.076, 9.38], [3.899, 6.18, 7.14], [8.344, 3.503, 10.457], [9.299, 10.493, 7.612], [7.6, 2.894, 11.762], [6.092, 2.595, 11.254], [7.155, 9.198, 11.777], [9.624, 7.906, 7.699], [10.173, 8.719, 11.115], [5.125, 9.781, 15.564], [8.147, 10.317, 12.512], [4.684, 0.072, 10.817], [0.422, 7.996, 5.333], [2.23, 0.707, 10.199], [3.791, 8.251, 13.778], [5.258, 6.475, 10.08], [3.931, 3.467, 7.244], [6.352, 2.299, 7.343], [4.395, 0.877, 6.432], [0.125, 0.099, 5.276], [2.744, 9.601, 5.483], [8.062, 10.052, 14.09], [2.13, 1.928, 11.296], [9.46, 7.758, 6.063], [8.996, 7.653, 10.763], [7.792, 2.586, 6.69], [8.871, 6.288, 5.843], [6.671, 6.52, 10.855], [7.852, 7.014, 13.061], [10.278, 5.691, 13.333], [8.246, 1.367, 5.7], [4.997, 1.462, 11.691], [8.867, 2.793, 7.901], [1.43, 1.514, 12.687], [2.251, 5.004, 8.774], [7.91, 5.144, 8.224], [3.86, 6.855, 12.907], [3.472, 9.816, 8.255], [0.184, 9.294, 9.703], [9.616, 4.028, 18.595], [0.552, 9.39, 19.265], [1.513, 9.47, 22.721], [10.166, 9.379, 17.017], [5.499, 4.818, 16.512], [7.987, 4.046, 17.402], [0.961, 7.418, 17.797], [6.756, 5.971, 22.724], [3.256, 2.404, 19.122], [3.057, 5.962, 15.564], [1.828, 7.719, 20.905], [9.571, 9.474, 22.672], [9.568, 5.978, 22.679], [5.611, 9.502, 18.38], [5.532, 7.476, 16.781], [5.608, 0.722, 22.293], [4.358, 4.229, 20.711], [8.2, 5.975, 21.202], [3.178, 9.299, 18.914], [4.687, 7.578, 18.654], [4.358, 0.722, 20.706], [7.084, 4.224, 20.908], [7.209, 5.942, 17.011], [7.083, 0.723, 20.908], [3.83, 1.397, 16.787], [4.314, 5.982, 22.67], [6.566, 2.299, 15.532], [8.792, 6.036, 18.81], [5.612, 4.223, 22.296], [4.336, 0.718, 18.558], [7.082, 7.723, 20.911], [4.734, 4.114, 18.546], [1.831, 0.722, 20.904], [9.61, 0.723, 20.718], [9.57, 2.473, 22.673], [6.757, 9.473, 22.724], [1.829, 4.225, 20.899], [2.946, 9.471, 21.188], [4.315, 9.474, 22.661], [10.089, 0.647, 18.686], [1.917, 2.473, 17.245], [0.366, 0.721, 22.299], [9.609, 4.225, 20.719], [5.608, 7.722, 22.297], [0.52, 2.502, 18.803], [0.366, 4.222, 22.3], [3.031, 0.194, 14.442], [0.363, 7.72, 22.303], [8.494, 9.642, 19.15], [1.512, 5.968, 22.722], [9.412, 1.54, 16.796], [1.513, 2.475, 22.716], [3.209, 6.157, 18.871], [0.578, 4.475, 17.235], [4.878, 1.578, 14.936], [2.949, 5.973, 21.191], [8.198, 9.473, 21.2], [4.315, 2.474, 22.66], [7.434, 2.088, 17.238], [6.757, 2.473, 22.72], [1.527, 0.504, 17.666], [0.407, 0.011, 14.525], [8.2, 2.473, 21.199], [9.504, 8.036, 18.541], [2.947, 2.474, 21.186], [5.769, 2.319, 18.467], [8.514, 2.297, 19.122], [9.611, 7.72, 20.718], [7.887, 7.934, 17.11], [2.024, 5.821, 17.177], [9.286, 10.425, 15.585], [4.358, 7.721, 20.708], [6.412, 9.088, 16.791], [8.531, 5.51, 13.622], [8.123, 5.643, 15.298], [5.848, 5.876, 18.836], [4.414, 4.951, 15.078], [5.402, 0.956, 13.15], [1.635, 9.19, 17.774], [2.724, 8.746, 16.314], [1.567, 2.237, 15.3], [7.412, 0.025, 16.698], [3.17, 4.084, 17.337], [8.098, 1.42, 12.213]]}, "structure_after_r2SCAN": {"cell_angstrom": [10.5, 10.5, 28.0], "elements": "O O O O Si Si O Si Si Si Si O O Si O O O O Si O O O Si O O O Si Si O Si Si Si Si O O O O Si O O O Si O Si O O O O Si O O O O O O Si Si O Si O O O O O Si O O O O Si O O Hf O O O O O O O O O O O O O O Hf O Hf O Hf O O Hf O O O O O Hf Hf O Hf O O O O O Hf O Hf Hf Hf O Hf O Hf O Hf O O O O O O Hf Hf Hf O Hf O O O Hf Hf Hf O O O O Hf Hf O Ge Ge O O Ge O Ge O O O O O", "tags": "111001101011111101001001001001000101011101111011100000110100111010100101112111121122211222112212121121212222222112221212121211122212112121121112111111111111", "positions_angstrom": [[1.439, 3.078, 10.558], [0.991, 5.61, 10.954], [2.443, 6.058, 13.01], [1.158, 9.436, 7.353], [10.282, 9.322, 8.159], [7.666, 7.498, 11.563], [3.655, 2.225, 11.734], [3.871, 9.848, 6.667], [1.617, 0.834, 14.178], [7.702, 5.45, 6.619], [3.699, 0.276, 9.538], [4.308, 6.875, 11.288], [4.992, 5.678, 13.622], [0.98, 6.294, 12.382], [4.136, 3.133, 14.528], [7.96, 3.861, 12.939], [6.388, 6.367, 6.42], [0.836, 7.888, 12.063], [8.786, 3.986, 9.012], [4.925, 8.612, 6.497], [10.284, 4.506, 9.05], [4.45, 1.598, 8.989], [5.206, 7.167, 7.18], [9.667, 9.839, 11.964], [5.641, 7.363, 8.745], [8.546, 9.056, 5.579], [3.674, 9.059, 14.994], [4.771, 2.083, 7.476], [7.656, 3.997, 5.884], [1.158, 4.5, 9.839], [1.164, 9.407, 5.741], [3.706, 4.853, 8.076], [9.131, 0.048, 5.982], [4.774, 5.035, 9.344], [3.899, 6.18, 7.14], [8.32, 3.468, 10.436], [9.299, 10.493, 7.612], [7.632, 2.795, 11.734], [6.095, 2.538, 11.299], [7.209, 9.068, 11.723], [9.624, 7.906, 7.699], [10.242, 8.618, 11.112], [5.164, 9.558, 15.554], [8.174, 10.204, 12.465], [4.745, 0.012, 10.769], [0.422, 7.996, 5.333], [2.264, 0.628, 10.216], [3.883, 8.085, 13.732], [5.314, 6.415, 10.047], [3.931, 3.467, 7.244], [6.352, 2.299, 7.343], [4.395, 0.877, 6.432], [0.125, 0.099, 5.276], [2.744, 9.601, 5.483], [8.066, 9.948, 14.046], [2.153, 1.845, 11.302], [9.46, 7.758, 6.063], [9.092, 7.51, 10.795], [7.792, 2.586, 6.69], [8.871, 6.288, 5.843], [6.743, 6.42, 10.794], [7.863, 6.876, 13.047], [10.33, 5.634, 13.337], [8.246, 1.367, 5.7], [5.033, 1.364, 11.693], [8.867, 2.793, 7.901], [1.425, 1.396, 12.672], [2.251, 5.004, 8.774], [7.91, 5.144, 8.224], [3.928, 6.69, 12.879], [3.472, 9.816, 8.255], [0.192, 9.247, 9.704], [9.686, 3.73, 18.544], [0.64, 9.094, 19.212], [1.634, 9.157, 22.67], [10.242, 9.058, 16.95], [5.558, 4.564, 16.461], [8.071, 3.762, 17.334], [1.066, 7.122, 17.766], [6.877, 5.658, 22.673], [3.349, 2.094, 19.08], [3.13, 5.74, 15.574], [1.949, 7.406, 20.854], [9.692, 9.162, 22.621], [9.688, 5.666, 22.628], [5.704, 9.203, 18.353], [5.592, 7.196, 16.716], [5.729, 0.409, 22.242], [4.479, 3.916, 20.66], [8.321, 5.662, 21.151], [3.266, 8.997, 18.853], [4.8, 7.269, 18.611], [4.479, 0.409, 20.655], [7.204, 3.911, 20.857], [7.284, 5.659, 16.964], [7.203, 0.41, 20.857], [3.879, 1.12, 16.759], [4.435, 5.669, 22.618], [6.593, 2.042, 15.507], [8.892, 5.727, 18.787], [5.733, 3.91, 22.245], [4.442, 0.428, 18.502], [7.203, 7.411, 20.86], [4.812, 3.824, 18.484], [1.952, 0.409, 20.853], [9.731, 0.41, 20.667], [9.691, 2.16, 22.622], [6.878, 9.161, 22.673], [1.949, 3.913, 20.848], [3.067, 9.158, 21.137], [4.436, 9.161, 22.61], [10.162, 0.342, 18.631], [1.976, 2.183, 17.223], [0.486, 0.408, 22.248], [9.73, 3.913, 20.668], [5.728, 7.41, 22.246], [0.588, 2.202, 18.779], [0.487, 3.909, 22.249], [3.072, -0.001, 14.379], [0.484, 7.407, 22.252], [8.598, 9.329, 19.104], [1.633, 5.655, 22.671], [9.487, 1.235, 16.732], [1.634, 2.162, 22.664], [3.324, 5.833, 18.83], [0.647, 4.169, 17.207], [4.9, 1.373, 14.898], [3.069, 5.66, 21.14], [8.319, 9.16, 21.149], [4.436, 2.161, 22.609], [7.516, 1.806, 17.168], [6.877, 2.16, 22.669], [1.578, 0.217, 17.611], [0.454, -0.21, 14.474], [8.321, 2.16, 21.148], [9.606, 7.726, 18.485], [3.068, 2.162, 21.135], [5.85, 2.025, 18.398], [8.589, 1.99, 19.063], [9.731, 7.407, 20.667], [7.947, 7.644, 17.098], [2.09, 5.51, 17.162], [9.347, 10.123, 15.534], [4.478, 7.409, 20.657], [6.468, 8.809, 16.742], [8.592, 5.383, 13.578], [8.204, 5.447, 15.259], [5.953, 5.581, 18.792], [4.471, 4.744, 15.03], [5.46, 0.783, 13.12], [1.724, 8.907, 17.725], [2.746, 8.536, 16.23], [1.602, 2.002, 15.284], [7.48, -0.26, 16.686], [3.239, 3.786, 17.3], [8.122, 1.294, 12.109]]}, "run_times": ["melt and quench of 2 cells with the learned potential PET-MAD, 64 runs (156 atoms): 2,518 to 5,607 s each on 4 vCPUs (AMD EPYC, Intel Xeon).", "r²SCAN relaxation, 128 runs (156 atoms): 89 to 1,239 s each on 16 vCPUs (AMD EPYC, Intel Xeon).", "HSE06 single point, 3 runs (156 atoms): 444 to 1,556 s each on 16 vCPUs (AMD EPYC, Intel Xeon)."]}